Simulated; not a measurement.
{"formula": "V2O5", "space_group": "Pnma", "property": "point defect", "of": {"defect": "Cr on V's site", "site": ["V", "4c", 0.374, 0.25, 0.0168]}, "method": {"name": "HSE06 supercell at one k-point, with the atoms held where r²SCAN+rVV10 left them after a search in PBEsol, and corrected for its size", "program": "VASP 6.6.1, with our DFT code for the band gap and the permittivities, and pydefect 0.10.1 for the correction", "known_error": "Twelve levels of V to Ni in five semiconductors, none an oxide or halide, lay 0.2 eV too near the valence band on average and up to 0.75."}, "notes": ["Charges from +1 to −1 were calculated, in a supercell of 84 atoms whose images lie 9.8 Å apart. There, at one mean-value k-point, away from Γ, VASP relaxed 14 defect structures with PBEsol, and then, with r²SCAN+rVV10, the best at each charge that the defect held. A relaxation stops, often at its first step in the second functional, once it is predicted to gain under 4 meV more in the first or 8 meV in the second, and that gain is counted. One that runs out of steps may have up to 50 meV left. The size correction (after Kumagai and Oba) uses a static permittivity of 7 to 21 by axis. Of two sites it is on the one that is lowest at a charge of +1, by 0.02 eV in PBEsol. Its other charges were started only there, and on another site its levels may differ.", "Only the nearest neighbours are listed, so longer bonds may be left out.", "In such a compound of V, HSE06's gap may be too wide as well as too narrow, and the levels' depths err with it.", "The remaining notes are on the crystal's structure and ground state.", "In our tests on thirteen oxides of pentavalent V, the gap in r²SCAN was from 13% narrower than the measured one to 30% wider, and more often wider."], "caution": "Some of these results are doubtful; see the notes after them.", "structure": {"cell": {"a": 9.897, "b": 3.555, "c": 9.849}, "sites": [["V", "4c", 0.0703, 0.25, 0.1064], ["V", "4c", 0.374, 0.25, 0.0168], ["O", "4c", 0.0711, 0.25, 0.5372], ["O", "4c", 0.2441, 0.25, 0.1437], ["O", "4c", 0.2882, 0.25, 0.8826], ["O", "4c", 0.4359, 0.25, 0.544], ["O", "4c", 0.4955, 0.25, 0.2523]], "relaxed_in": "r²SCAN+rVV10", "starting_structure": "a calculated one from the Materials Project"}, "values": {"host_band_gap_eV": 3.56, "stable_charges": [1, 0], "further_charges_may_be_stable": true, "transition_levels": [{"charges": "+1/0", "above_valence_band_eV": 1.17, "below_conduction_band_eV": 2.39}]}, "ground_state": {"method": "r²SCAN+rVV10", "program": "our DFT code", "energy_above_hull_meV_per_atom": 26, "magnetic_order": "none"}, "notes_on_the_results": {"notes": ["VASP then ran HSE06 on three of the defect's structures and on the perfect cell, with the atoms held. Those are the states that were stable in r²SCAN or might become so, and the hybrid hasn't tested any other charge. The valence-band top is the perfect cell's highest level, moved by r²SCAN's step from its k-point to the true top, and the gap of 3.6 eV is HSE06's by our DFT code.", "The study in r²SCAN has these doubts. At a charge of −1, but for the move of the conduction-band bottom to HSE06's, electrons are bound hardly more deeply than in the perfect crystal, if at all, and may lie on the host. So that charge isn't counted. Whether a charge more negative than 0 is stable isn't known, since that turns on an energy that this method can't give. The hybrid ran only on its structures, so a level beside a charge of −1 isn't settled here either.", "As the Fermi level rises through the gap, the defect's charge goes from +1 to 0. (+1/0) lies 1.17 eV above the valence-band top and 2.39 eV below the conduction-band bottom. No negative state was found to be stable in the gap (though the crossing (0/−1) lies only 0.42 eV inside the conduction band).", "Counting from the valence-band top, the study from r²SCAN+rVV10's energies, in the same gap, has (+1/0) at 1.60 eV; (0/−1) at 3.40 eV. Not all of that study's levels are settled.", "At a charge of +1, it has 4 O at 1.55 to 1.80 Å, where V had 4 O at 1.57 to 1.87 Å. At a charge of 0, with one unpaired electron and 73% of the atoms' spin on one Cr, it has 4 O at 1.56 to 1.86 Å, where V had 4 O at 1.57 to 1.87 Å.", "At a charge of −1, HSE06 leaves a force of 1.8 eV/Å, net of any in the perfect cell, on an atom of a localised state that misses being stable by 0.42 eV, so that state might gain up to some tenths of an eV by relaxing.", "At a charge of −1 at least one starting structure didn't settle, or rearranged the whole cell, and is left out. Where Cr has a partly filled d or f shell, its levels are less sure, since its structures and spins are r²SCAN's, and a hybrid too can misplace such a shell.", "The remaining notes are on the crystal's structure and ground state.", "The crystal lies 26 meV per atom above another structure of this formula, one from our own calculations in space group P4/n."]}, "run_times": {"this_property": ["Our DFT code, r²SCAN single point (28 atoms, 32 k-points): 16 s on 4 vCPUs (AMD EPYC).", "Our DFT code, r²SCAN single point (28 atoms, 108 k-points): 9 s on 16 vCPUs (AMD EPYC).", "Our DFT code, r²SCAN single point with band energies, 3 runs (28 atoms, 32 k-points): from 8 s (bands at 30 k-points) to 13 s (bands at 67 k-points) on 16 vCPUs (AMD EPYC), summing to 29 s.", "Our DFT code, r²SCAN single point with band energies (28 atoms, 72 k-points, bands at 4 k-points): 19 s on 4 vCPUs (AMD EPYC).", "Our DFT code, HSE06 single point with band energies (28 atoms, 32 k-points, bands at 2 k-points): 3.0 min on 16 vCPUs (AMD EPYC).", "Our DFT code, r²SCAN DFPT Γ-point phonons, permittivity and Born charges with their ground state (28 atoms, 40 k-points, further k-points of its own for the field's response): 83 s on 16 vCPUs (AMD EPYC).", "pydefect, finite-size charge corrections, 14 runs: 2 to 3 s each on 4 vCPUs, summing to 33 s.", "Its runs, timed or not, include those on the perfect crystal, and the semilocal search for the defect's structures."]}}